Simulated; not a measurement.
{"formula": "Ag7CrF12", "space_group": "R-3", "property": "band gap", "method": {"name": "HSE06, without phonons or spin–orbit coupling", "program": "dft", "known_error": "In our tests HSE06 and r²SCAN disagreed on which magnets are half-metals, as on Co₂MnSi and Co₂FeSi, and we have no test of one spin's gap against measurement."}, "notes": ["HSE06 exaggerates a metal's splitting of the spins, and can make a half-metal of one that really has no such gap, or no moments.", "The calculation keeps the crystal's symmetry, so it could miss a gap that needs orbitals or charges to order, or atoms to pair.", "The remaining notes are on the crystal's structure and ground state.", "r²SCAN+U can choose the wrong magnetic order, or give one to a crystal that really has none."], "caution": "The crystal's structure or ground state is in some doubt; see the notes after the results.", "structure": {"cell": {"a": 12.777, "c": 6.186}, "sites": [["Ag", "3a", 0, 0, 0], ["Ag", "18f", 0.0241, 0.4407, 0.1833], ["Cr", "3b", 0, 0, 0.5], ["F", "18f", 0.0136, 0.4256, 0.6925], ["F", "18f", 0.0421, 0.9052, 0.3207]], "relaxed_in": "r²SCAN+U (U = 1 eV on Cr)", "starting_structure": "a calculated one from the Alexandria database"}, "values": {"band_gap_eV": 0.0, "gap_of_one_spin_eV": 3.36, "sizes_of_the_largest_moments_within_atomic_spheres_μB": {"Cr": 2.4, "Ag": 0.21, "F": 0.11}}, "ground_state": {"method": "r²SCAN+U", "program": "dft", "energy_above_hull_meV_per_atom": 66, "band_gap_eV": 0.0, "magnetic_order": "ferromagnetic"}, "notes_on_the_results": {"notes": ["It is a half-metal in HSE06: the minority spin has a gap of 3.36 eV, with the Fermi level about 0.9 eV above the gap's lower edge.", "In r²SCAN+U it is a half-metal too.", "The remaining notes are on the crystal's structure and ground state.", "The ground state's Fermi level lies about 0.3 eV below a gap of about 1.4 eV, with 2 holes between them for every 20 atoms.", "The crystal comes out as a metal with its U, which suits insulators: a U favours moments, and an order of charges or orbitals that would open a gap can be missed."]}, "run_times": {"this_property": ["HSE06 single point with band energies (20 atoms, 80 k-points, bands at 10 k-points, spin-polarised): 2.7 min on 16 vCPUs (AMD EPYC).", "HSE06 single point with band energies (20 atoms, 80 k-points, bands at 10 k-points, spin-polarised): 1.7 min on 32 vCPUs (AMD EPYC).", "PBEsol+U single point, 2 runs (20 atoms, 3×3×3 k-mesh, spin-polarised): 9 s each on 4 vCPUs (AMD EPYC).", "PBEsol+U search for the lowest filling of the orbitals (20 atoms, 3×3×3 k-mesh, spin-polarised, light settings): 21 s on 4 vCPUs (AMD EPYC).", "Together these used 1.7 vCPU-hours."]}}